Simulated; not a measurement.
{"formula": "Er3Cu4Ge4", "space_group": "Immm", "property": "electric field gradients and quadrupole couplings", "method": {"name": "r²SCAN", "program": "our DFT code", "known_error": "In our tests on 74 crystals, 83 quadrupole couplings of various elements lay typically 10% from the measured ones, and within 25% four times in five, though small ones can be far off."}, "notes": ["The gradients are for atoms at rest. Vzz is the tensor's principal value of largest size. A coupling is the size of eQVzz/h, for the isotope's tabulated quadrupole moment Q (Stone, IAEA, INDC(NDS)-0833, 2021). A site's number counts its element's sites in the structure's order.", "In our tests on five metals of lanthanides with 4f in the core, each relaxed in both codes, our DFT code's and VASP's gradients at atoms other than the lanthanide and Pt differed by up to a quarter, and small ones and their asymmetries by more.", "Any hyperfine field from the 4f moments of Er is left out.", "The remaining notes are on the crystal's structure and ground state.", "Er is calculated as trivalent, with its 4f electrons held in the core, so their moment and levels are left out. Its PAW file is pslibrary's, regenerated with an added f projector that was set by agreement with VASP."], "caution": "Some of these results are doubtful; see the notes after them.", "values": {"sites": {"Er1": {"Vzz_1e21_V_per_m2": null}, "Er2": {"Vzz_1e21_V_per_m2": null}, "Cu": {"Vzz_1e21_V_per_m2": -1.72, "asymmetry": 0.73, "Vzz_axis": "at 52° to its shortest bond (to Ge)", "isotope": "63Cu", "quadrupole_coupling_size_MHz": 9.15, "highest_NQR_line_MHz": 4.97}, "Ge1": {"Vzz_1e21_V_per_m2": 7.98, "asymmetry": 0.46, "isotope": "73Ge", "quadrupole_coupling_size_MHz": 37.8, "highest_NQR_line_MHz": 6.19}, "Ge2": {"Vzz_1e21_V_per_m2": 7.47, "asymmetry": 0.65, "isotope": "73Ge", "quadrupole_coupling_size_MHz": 35.4, "highest_NQR_line_MHz": 5.69}}}, "structure": {"cell": {"a": 4.14, "b": 6.584, "c": 13.741}, "sites": [["Er", "2a", 0, 0, 0], ["Er", "4j", 0.5, 0, 0.3699], ["Cu", "8l", 0, 0.3101, 0.3307], ["Ge", "4h", 0, 0.1917, 0.5], ["Ge", "4i", 0, 0, 0.2168]], "relaxed_in": "r²SCAN", "starting_structure": "a measured one from the Crystallography Open Database"}, "ground_state": {"method": "r²SCAN", "program": "our DFT code", "energy_above_hull_meV_per_atom": 0, "magnetic_order_without_4f_moments": "none"}, "notes_on_the_results": {"notes": ["In 10²¹ V/m², Vzz comes out as +6.06 (asymmetry 0.94) at Er1 and +6.53 (asymmetry 0.08) at Er2. That isn't given as a value, since the 4f electrons are frozen as a round shell, which leaves out their own gradient.", "By Löwdin's projections, Cu's d orbitals hold 9.71 electrons, and dxy + dx²−y² − (dxz + dyz)/2 − dz² is +0.01, with z along the axis of Vzz. These counts move charge from anions to cations, so they compare only between sites with like neighbours, and to about 0.03 electron. A positive imbalance makes Vzz more positive, but uneven p orbitals, which aren't counted, often outweigh it.", "At Ge1 and Ge2, a coarser mesh of k-points may change the gradient by up to a quarter, or by 0.04 × 10²¹ V/m² where it is small.", "Where the asymmetry is near 1, Vzz's sign and axis say little."]}, "run_times": {"this_property": ["Our DFT code, r²SCAN single point with electric field gradients (11 atoms, 1,024 k-points): 29 s on 16 vCPUs (AMD EPYC).", "Our DFT code, r²SCAN single point with electric field gradients (11 atoms, 480 k-points): 50 s on 4 vCPUs (AMD EPYC).", "Our DFT code, r²SCAN single point (11 atoms, 480 k-points): 58 s on 4 vCPUs (AMD EPYC).", "Together these used 15 vCPU-minutes."]}}